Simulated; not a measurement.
{"formula": "Ba2Ti11O24", "space_group": "P1", "property": "orbital make-up of the electronic states", "method": {"name": "r²SCAN, with Löwdin's projections of the states", "program": "our DFT code", "known_error": "In our tests on 61 crystals, our DFT code and VASP agreed within 0.05 eV on a centre and 1 point on a share nine times in ten, but another choice of orbitals often changes a share by 10 to 60% of itself, and typically moves a centre by 0.1 eV, or by 0.3 for an early metal's d and 0.7 for a metal's p."}, "notes": ["Our DFT code projects the states on free atoms' orbitals, made orthogonal by Löwdin's method, and our own script averages over energy, so counts and shares are approximate.", "A shell's centre is the mean energy of the middle 80% of its filled states, over all its element's atoms, and its marks are the means around their 10% and 90% points. Its count includes its share of the bonds, so a formally empty shell has one too.", "What a shell has below the lowest energy that is counted, as in the 2s bands of N, O and F, is left out, so its count can be short.", "Energies are from the valence-band top, and states are counted down to −12 eV, or −17 for Ba 5p. A shell may have gaps between its marks, so its centre is a mean and needn't be a level. Weight in a distant band can pull a mark far out, and the centre too.", "The shares of the highest filled and the lowest empty state are means over any states that are degenerate with them. Those within 0.3 eV can differ, since a flatter band nearby can outweigh that state.", "The rest of the states lies in shells that aren't named, such as most elements' outer s, or in no orbital, as between the atoms. Most metals' empty p shells aren't projected on, so their neighbours' counts and shares take in part of that weight.", "The empty d shell of Ba is projected on for the shares, and not for the counts.", "The d shell of Ba is wide enough to take in part of the neighbours' states, so its weight in the filled states can be too high.", "These states are calculated without spin–orbit coupling, which would split Ba 5p.", "The remaining notes are on the crystal's structure and ground state.", "In a wide-gap oxide of Ti, V, Nb, Ta, Mo or W, the gap in r²SCAN is typically 0 to 15% below the measured edge of absorption, by our tests."], "values": {"filled_shells": {"Ba 5p": {"electrons_per_atom": 5.9, "centre_eV": -10.64, "lower_mark_eV": -11.0, "upper_mark_eV": -10.3}, "Ti 3d": {"electrons_per_atom": 1.9, "centre_eV": -3.05, "lower_mark_eV": -4.3, "upper_mark_eV": -1.2}, "O 2p": {"electrons_per_atom": 4.9, "centre_eV": -2.2, "lower_mark_eV": -4.1, "upper_mark_eV": -0.5}}, "shares_within_0.3_eV_of_the_valence_band_top_percent": {"O 2p": 95, "Ti 3d": 3, "the rest": 1}, "shares_within_0.3_eV_of_the_conduction_band_bottom_percent": {"Ti 3d": 87, "O 2p": 10, "Ba 5d": 1, "the rest": 2}, "shares_of_the_highest_filled_state_percent": {"O 2p": 97, "Ti 3d": 2, "the rest": 1}, "shares_of_the_lowest_empty_state_percent": {"Ti 3d": 88, "O 2p": 9, "the rest": 3}}, "structure": {"cell": {"a": 7.144, "b": 7.418, "c": 8.898, "alpha": 77.91, "beta": 77.63, "gamma": 84.85}, "sites": [["Ba", "1a", -0.0036, -0.0166, 0.0109], ["Ba", "1a", 0.0157, 0.0104, 0.4391], ["Ti", "1a", 0.2054, 0.5427, 0.7561], ["Ti", "1a", 0.2117, 0.541, 0.4204], ["Ti", "1a", 0.2197, 0.5194, 0.0925], ["Ti", "1a", 0.5, 0.1664, 0.9462], ["Ti", "1a", 0.4989, 0.1859, 0.6048], ["Ti", "1a", 0.5209, 0.1694, 0.2651], ["Ti", "1a", 0.5349, 0.8195, 0.4817], ["Ti", "1a", 0.5348, 0.8181, 0.8375], ["Ti", "1a", 0.8258, 0.4906, 0.3245], ["Ti", "1a", 0.8278, 0.4848, 0.004], ["Ti", "1a", 0.8415, 0.4577, 0.6691], ["O", "1a", 0.0464, 0.641, 0.931], ["O", "1a", 0.0474, 0.6461, 0.603], ["O", "1a", 0.0544, 0.6497, 0.2641], ["O", "1a", 0.3218, 0.3952, 0.5963], ["O", "1a", 0.3264, 0.395, 0.9247], ["O", "1a", 0.3398, 0.4068, 0.2626], ["O", "1a", 0.3632, 0.0905, 0.1489], ["O", "1a", 0.3655, 0.0658, 0.8159], ["O", "1a", 0.3735, 0.0702, 0.4731], ["O", "1a", 0.3507, 0.7287, 0.0121], ["O", "1a", 0.3564, 0.7392, 0.3896], ["O", "1a", 0.3777, 0.7274, 0.6969], ["O", "1a", 0.6486, 0.2859, 0.7236], ["O", "1a", 0.6595, 0.2865, 0.4011], ["O", "1a", 0.6694, 0.2695, 0.0569], ["O", "1a", 0.6514, 0.9482, 0.6178], ["O", "1a", 0.6678, 0.9567, 0.9271], ["O", "1a", 0.6882, 0.9641, 0.2993], ["O", "1a", 0.7062, 0.6075, 0.8319], ["O", "1a", 0.7131, 0.618, 0.4952], ["O", "1a", 0.7141, 0.6061, 0.1613], ["O", "1a", 0.9808, 0.3551, 0.8253], ["O", "1a", 0.9846, 0.3567, 0.1634], ["O", "1a", 0.9841, 0.3625, 0.4936]], "relaxed_in": "r²SCAN", "starting_structure": "a calculated one from the Materials Project"}, "ground_state": {"method": "r²SCAN", "program": "our DFT code", "energy_above_hull_meV_per_atom": 29, "magnetic_order": "none"}, "notes_on_the_results": {"notes": ["The highest energy at which Ba 5p holds most of the states is −10.50 eV, and the next band begins 5.75 eV above that."]}, "run_times": {"this_property": ["Our DFT code, r²SCAN single point with density of states, 2 runs (37 atoms, 48 k-points, 448-point k-mesh for the density of states): 3.4 to 4.9 min each on 16 vCPUs (AMD EPYC).", "Of these, the runs added for the analysis of the shells (methods run: r²SCAN) used 79 vCPU-minutes.", "Of these, the runs added for the analysis of the band edges (methods run: r²SCAN) used 55 vCPU-minutes.", "A calculation may also rest on runs that weren't added for it."]}}